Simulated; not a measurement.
{"formula": "ErPd3S4", "space_group": "Pm-3n", "property": "electric field gradients and quadrupole couplings", "method": {"name": "r²SCAN", "program": "our DFT code", "known_error": "In our tests on 74 crystals, 83 quadrupole couplings of various elements lay typically 10% from the measured ones, and within 25% four times in five, though small ones can be far off."}, "notes": ["The gradients are for atoms at rest. Vzz is the tensor's principal value of largest size. A coupling is the size of eQVzz/h, for the isotope's tabulated quadrupole moment Q (Stone, IAEA, INDC(NDS)-0833, 2021).", "In our tests on five metals of lanthanides with 4f in the core, each relaxed in both codes, our DFT code's and VASP's gradients at atoms other than the lanthanide and Pt differed by up to a quarter, and small ones and their asymmetries by more.", "Any hyperfine field from the 4f moments of Er is left out.", "The remaining notes are on the crystal's structure and ground state.", "Er is calculated as trivalent, with its 4f electrons held in the core, so their moment and levels are left out. Its PAW file is pslibrary's, regenerated with an added f projector that was set by agreement with VASP."], "structure": {"cell": {"a": 6.651}, "sites": [["Er", "2a", 0, 0, 0], ["Pd", "6c", 0.25, 0, 0.5], ["S", "8e", 0.25, 0.25, 0.25]], "relaxed_in": "r²SCAN", "starting_structure": "a calculated one from the Materials Project"}, "values": {"sites": {"Er": {"Vzz_1e21_V_per_m2": 0.0}, "Pd": {"Vzz_1e21_V_per_m2": null}, "S": {"Vzz_1e21_V_per_m2": -9.83, "asymmetry": 0.0, "Vzz_axis": "along ⟨111⟩", "isotope": "33S", "quadrupole_coupling_size_MHz": 16.5, "highest_NQR_line_MHz": 8.25}}}, "ground_state": {"method": "r²SCAN", "program": "our DFT code", "energy_above_hull_meV_per_atom": 18, "magnetic_order_without_4f_moments": "none"}, "notes_on_the_results": {"notes": ["In 10²¹ V/m², Vzz comes out as +0.46 (asymmetry 0.00) at Pd. That isn't given as a value, since it's what is left of large parts that cancel, on which our codes have disagreed.", "Among the atoms of S, Vzz lies along 4 different directions.", "By Löwdin's projections, S's p orbital along the axis of Vzz holds 1.67 electrons, and the two across it 1.46 each on average. These counts move charge from anions to cations, so they compare only between sites with like neighbours, and to about 0.03 electron. In our tests such counts followed large changes of a gradient, but not always those of about 10%."]}, "run_times": {"this_property": ["Our DFT code, r²SCAN single point with electric field gradients (16 atoms, 686 k-points): 10 s on 16 vCPUs (AMD EPYC).", "Our DFT code, r²SCAN single point with electric field gradients (16 atoms, 500 k-points): 25 s on 4 vCPUs (AMD EPYC).", "Our DFT code, r²SCAN single point (16 atoms, 500 k-points): 29 s on 4 vCPUs (AMD EPYC).", "Together these used 6.3 vCPU-minutes."]}}